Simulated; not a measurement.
{"series": "Exchange of Cl in MO2Cl2 with H2O, in the gas", "what_changes": "the central atom, M", "about": "These values are gathered from the members' own records, and the series may have further members that aren't given here. A pair of members is compared in the methods that have both. The methods disagree on it if two put it in opposite orders, each by more than any stated margin, and it's otherwise too close to tell if one is within that margin. Signs are counted likewise. A percentage is null where the mean size is within the margin. Agreement between methods doesn't show that they're right.", "quantities": [{"quantity": "the reaction's enthalpy at 298 K, in kJ/mol", "methods_and_checks": ["Single points, in Gaussian bases, on PBE0-D3(BJ) structures, with shared vibrational and spin–orbit terms. CCSD(T) is in a triple-zeta basis, with MP2's correction to quadruple zeta. A member may never have been made. The check that follows covers only the members that are marked as within it. On 30 measured exchange enthalpies (nearly all the mean, per ligand, of replacing all of a centre's halides, methyls or hydrides with HF or water), ωB97M-V is off by a mean of 5 kJ/mol (11%), and passes the marks that were set beforehand."], "members": [{"member": "CrO2Cl2", "note": "The DFT code warned of CrO2Cl2 in CCSD(T) (failed full ci check), so that method's value is less sure.", "ωB97M-V": 14.7, "PBE0-D3(BJ)": 19.5, "r²SCAN-D4": 14.5, "ωB97M(2)": 28.8, "CCSD(T)": 16.8}, {"member": "MoO2Cl2", "ωB97M-V": 20.8, "PBE0-D3(BJ)": 26.4, "r²SCAN-D4": 23.4, "ωB97M(2)": 27.6, "CCSD(T)": 26.0}, {"member": "WO2Cl2", "ωB97M-V": 11.6, "PBE0-D3(BJ)": 17.3, "r²SCAN-D4": 14.1, "ωB97M(2)": 18.1, "CCSD(T)": 16.5}], "agreement": {"margin": 4.0, "all methods": {"on_each_member's_sign": {"agree": 3, "disagree": 0}, "on_each_pair's_order": {"agree": 1, "disagree": 0, "too_close_to_tell": 2}}, "PBE0-D3(BJ) against ωB97M-V": {"on_each_member's_sign": {"agree": 3, "disagree": 0}, "on_each_pair's_order": {"agree": 2, "disagree": 0, "too_close_to_tell": 1}, "mean_difference": 5.37, "mean_absolute_difference_as_percent_of_the_mean_size": 34.2, "mean_absolute_difference_in_changes_between_members_as_percent_of_their_mean_size": 9.8}, "r²SCAN-D4 against ωB97M-V": {"on_each_member's_sign": {"agree": 3, "disagree": 0}, "on_each_pair's_order": {"agree": 2, "disagree": 0, "too_close_to_tell": 1}, "mean_difference": 1.63, "mean_absolute_difference_as_percent_of_the_mean_size": 11.3, "mean_absolute_difference_in_changes_between_members_as_percent_of_their_mean_size": 30.4}, "ωB97M(2) against ωB97M-V": {"on_each_member's_sign": {"agree": 3, "disagree": 0}, "on_each_pair's_order": {"agree": 1, "disagree": 0, "too_close_to_tell": 2}, "mean_difference": 9.13, "mean_absolute_difference_as_percent_of_the_mean_size": 58.2, "mean_absolute_difference_in_changes_between_members_as_percent_of_their_mean_size": 82.6}, "CCSD(T) against ωB97M-V": {"on_each_member's_sign": {"agree": 3, "disagree": 0}, "on_each_pair's_order": {"agree": 2, "disagree": 0, "too_close_to_tell": 1}, "mean_difference": 4.07, "mean_absolute_difference_as_percent_of_the_mean_size": 25.9, "mean_absolute_difference_in_changes_between_members_as_percent_of_their_mean_size": 33.7}}}, {"quantity": "the saddle point's enthalpy over the separate reactants at 298 K, in kJ/mol", "methods_and_checks": ["Single points, in Gaussian bases, on PBE0-D3(BJ) structures, with shared vibrational and spin–orbit terms. CCSD(T) is in a triple-zeta basis, with MP2's correction to quadruple zeta. A member may never have been made. The check that follows covers only the members that are marked as within it. A check on 9 measured activation energies (of β-hydride elimination from alkyls of B, Al and Ga, and of the decay of SiH4, Si2H6 and GeH4) missed its marks, as only 5 gave a saddle in PBE0. With ωB97M-V added for such saddles, 9 of the same cases give one, and ωB97M-V is off by a mean of 10 kJ/mol (6.3%), and most on Si2H6, whose saddle lies under its products. Its changes between like molecules are 83% off, and too few are clear for a verdict. Any complex of the two reactants isn't calculated here. Where a Lewis acid meets a base such as NH3 or H2O, the barrier from their complex can be higher by 100 kJ/mol or more."], "members": [{"member": "CrO2Cl2", "note": "The DFT code warned of CrO2Cl2 in CCSD(T) (failed full ci check), so that method's value is less sure.", "ωB97M-V": 80.0, "PBE0-D3(BJ)": 73.8, "r²SCAN-D4": 63.6, "ωB97M(2)": 72.3, "CCSD(T)": 75.7}, {"member": "MoO2Cl2", "ωB97M-V": 48.6, "PBE0-D3(BJ)": 45.6, "r²SCAN-D4": 38.8, "ωB97M(2)": 49.1, "CCSD(T)": 50.1}, {"member": "WO2Cl2", "ωB97M-V": 40.4, "PBE0-D3(BJ)": 37.1, "r²SCAN-D4": 30.6, "ωB97M(2)": 41.3, "CCSD(T)": 43.4}], "agreement": {"margin": 4.0, "all methods": {"on_each_member's_sign": {"agree": 3, "disagree": 0}, "on_each_pair's_order": {"agree": 3, "disagree": 0}}, "PBE0-D3(BJ) against ωB97M-V": {"on_each_member's_sign": {"agree": 3, "disagree": 0}, "on_each_pair's_order": {"agree": 3, "disagree": 0}, "mean_difference": -4.17, "mean_absolute_difference_as_percent_of_the_mean_size": 7.4, "mean_absolute_difference_in_changes_between_members_as_percent_of_their_mean_size": 8.1}, "r²SCAN-D4 against ωB97M-V": {"on_each_member's_sign": {"agree": 3, "disagree": 0}, "on_each_pair's_order": {"agree": 3, "disagree": 0}, "mean_difference": -12.0, "mean_absolute_difference_as_percent_of_the_mean_size": 21.3, "mean_absolute_difference_in_changes_between_members_as_percent_of_their_mean_size": 16.7}, "ωB97M(2) against ωB97M-V": {"on_each_member's_sign": {"agree": 3, "disagree": 0}, "on_each_pair's_order": {"agree": 3, "disagree": 0}, "mean_difference": -2.1, "mean_absolute_difference_as_percent_of_the_mean_size": 5.4, "mean_absolute_difference_in_changes_between_members_as_percent_of_their_mean_size": 21.7}, "CCSD(T) against ωB97M-V": {"on_each_member's_sign": {"agree": 3, "disagree": 0}, "on_each_pair's_order": {"agree": 3, "disagree": 0}, "mean_difference": 0.0667, "mean_absolute_difference_as_percent_of_the_mean_size": 5.2, "mean_absolute_difference_in_changes_between_members_as_percent_of_their_mean_size": 18.4}}}]}